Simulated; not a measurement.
{"formula": "PbPo", "space_group": "Fm-3m", "property": "electronic permittivity and Born charges", "method": {"name": "HSE06 perturbation theory, with the ions held, on the structure from r²SCAN+rVV10", "program": "dft", "known_error": "In our tests of HSE06 on 19 crystals without moments, the electronic permittivity was typically 2% from the measured one, and at worst 35% too low, but no tested crystal had Po."}, "notes": ["The indices and the reflectance, at normal incidence, hold well below the gap and above the vibrations, and the polarisability is by Clausius and Mossotti's relation.", "The structure's stability wasn't tested in HSE06.", "The remaining notes are on the crystal's structure and ground state.", "Rough estimates, from structures that learned potentials relaxed, put some other structures of this formula higher, and DFT didn't calculate them.", "Nearly all the compounds of Po from which the hull is built are copies of like elements' compounds, so a missing competing phase is likelier than usual.", "Without spin–orbit coupling, the gap in r²SCAN+rVV10 of a compound of Pb, Bi or Po can be far wider than the real one, as it is in PbTe and Bi₂Te₃.", "With spin–orbit coupling a gap in r²SCAN+rVV10 is usually too narrow, so it needn't be nearer the real one than the gap without."], "caution": "Some of these results are doubtful; see the notes after them.", "values": {"electronic_permittivity": 32.7, "refractive_index": 5.72, "principal_refractive_indices": [5.719, 5.719, 5.719], "birefringence": 0.0, "reflectance_below_the_gap": 0.493, "electronic_polarisability_Å3_per_formula_unit": 15.8, "electronic_permittivity_tensor": [[32.7, 0, 0], [0, 32.7, 0], [0, 0, 32.7]], "born_charges_e": [{"site": "Pb", "mean": 6.59}, {"site": "Po", "mean": -6.59}]}, "structure": {"cell": {"a": 6.618}, "sites": [["Pb", "4a", 0, 0, 0], ["Po", "4b", 0.5, 0.5, 0.5]], "relaxed_in": "r²SCAN+rVV10", "starting_structure": "a measured one from the Crystallography Open Database"}, "ground_state": {"method": "r²SCAN+rVV10", "program": "dft", "energy_above_hull_meV_per_atom": 0, "magnetic_order": "none"}, "notes_on_the_results": {"notes": ["Where the gap without exact exchange is narrow or closed, as it is here, HSE06's electronic permittivity can be far off. In our test on PbS, as HSE06 relaxed it, it was 24% too low.", "Spin–orbit coupling closes the gap in r²SCAN+rVV10, so these values, which leave it out, may be far off."]}, "run_times": {"this_property": ["HSE06 single point (2 atoms, 5×5×5 k-mesh): 6 s on 16 vCPUs (AMD EPYC).", "HSE06 DFPT permittivity and Born charges with their ground state (2 atoms, 5×5×5 k-mesh, 12×12×12 k-mesh for the field's response in a reduced basis, 14×14×14 k-mesh for the sum of the electric susceptibility, 3×3×3 k-mesh for the exact exchange in that response): 75 s on 16 vCPUs (AMD EPYC).", "Together these used 22 vCPU-minutes."]}}